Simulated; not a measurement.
{"formula": "Ag3PtF8", "space_group": "C222", "property": "magnetic moments under pressure", "method": {"name": "r²SCAN, from cells of slightly less and more volume with the shape and atoms relaxed, at 0 K", "program": "dft", "known_error": "In our tests of r²SCAN on three strongly magnetic metals, the net moment's fall with pressure was within 12% of the measured one in two of them, but three times too small in YFe₂, and in 29 crystals whose d ln m/d ln V was 1 or more, another meta-GGA found no magnetic order in half, and typically differed by a factor of two in the rest."}, "notes": ["The values leave out spin–orbit coupling.", "The remaining notes are on the crystal's structure and ground state.", "Without a U, r²SCAN can turn an insulating oxide or halide with moments into a metal.", "r²SCAN can give a metal moments that are too large, or that the real one lacks, and can choose the wrong order."], "caution": "Some of these results are doubtful; see the notes after them.", "structure": {"cell": {"a": 5.595, "b": 10.814, "c": 6.954}, "sites": [["Ag", "2a", 0, 0, 0], ["Ag", "4k", 0.25, 0.25, 0.7601], ["Pt", "2d", 0, 0, 0.5], ["F", "4g", 0, 0.1947, 0], ["F", "4h", 0, 0.1806, 0.5], ["F", "8l", 0.2348, 0.0045, 0.7053]], "relaxed_in": "r²SCAN", "starting_structure": "a calculated one from the Alexandria database"}, "values": {"log_moment_slope_with_log_volume": null, "hydrostatic_bulk_modulus_GPa": 19.5}, "ground_state": {"method": "r²SCAN", "program": "dft", "energy_above_hull_meV_per_atom": 59, "magnetic_order": "ferromagnetic", "kind_of_order_is_decided_in_this_method": false}, "notes_on_the_results": {"notes": ["With 2% less and more volume (steps of 0.02 in ln V), and the shape and atoms relaxed, in the same magnetic order, the pressure changes by +0.43 and −0.35 GPa, which is a bulk modulus of 19.5 GPa. Each 1% of volume changes a by 0.71%, b by 0.37% and c by −0.07%.", "The integral of the spin density's size, which is 0.09 μB per atom, changes by −1.76% when squeezed and by +0.31% when stretched. Those make no single slope, as where the spin state changes. The squeezed side alone gives a d ln m/d ln V of 0.88 and the stretched side 0.15, and neither counts as a result.", "In this method a strain lowers the structure's energy, so it is mechanically unstable, and these results are for it with its symmetry kept.", "The remaining notes are on the crystal's structure and ground state.", "The magnetic order is undecided, since the lowest states are too close to rank with confidence.", "The ground state's Fermi level lies about 0.3 eV below a gap of about 1.5 eV, with 1 hole between them for every 12 atoms."]}, "run_times": {"this_property": ["r²SCAN relaxation in a fixed cell, 6 runs (12 atoms, 480 k-points, spin-polarised): from 31 s (1 step) to 85 s (5 steps) on 16 vCPUs (AMD EPYC), summing to 6.0 min."]}}